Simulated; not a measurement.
{"formula": "C28H28CuN2O8", "space_group": "P-1", "property": "band gap", "method": {"name": "HSE06, without phonons or spin–orbit coupling", "program": "dft", "known_error": "In our tests on nine magnetic oxides of copper, HSE06's gap was always wider than the measured one, by 1.4 eV on average."}, "notes": ["Excitations within a partly filled d shell can absorb light far below this gap.", "Coordinates of k are in the reciprocal axes of the conventional cell.", "The remaining notes are on the crystal's structure and ground state.", "r²SCAN binds monovalent Cu in oxides too weakly against divalent Cu and the metal, by about 0.1 eV for each Cu atom in our test against measurement. So it makes Cu₂O unstable against CuO and Cu, though the real one is stable.", "r²SCAN+rVV10 can choose the wrong magnetic order, or give one to a crystal that really has none."], "caution": "The crystal's structure or ground state is in some doubt; see the notes after the results.", "structure": {"cell": {"a": 7.532, "b": 7.584, "c": 11.101, "alpha": 83.39, "beta": 77.68, "gamma": 88.39}, "sites": [["N", "2i", 0.1464, 0.7794, 0.9754], ["H", "2i", 0.0366, 0.6533, 0.1486], ["H", "2i", 0.0983, 0.6446, 0.6828], ["H", "2i", 0.141, 0.1895, 0.6285], ["H", "2i", 0.2014, 0.5021, 0.356], ["H", "2i", 0.1897, 0.3632, 0.1073], ["H", "2i", 0.2769, 0.2896, 0.3155], ["H", "2i", 0.2696, 0.8871, 0.7997], ["H", "2i", 0.3185, 0.3633, 0.4524], ["H", "2i", 0.3177, 0.1035, 1.0215], ["H", "2i", 0.388, 0.7902, 0.571], ["H", "2i", 0.4351, 0.6088, 0.7443], ["H", "2i", 0.444, 0.2937, 0.7848], ["H", "2i", 0.4303, 0.9979, 0.2663], ["H", "2i", 0.4561, 0.7231, 0.0848], ["Cu", "1a", 0, 0, 0], ["C", "2i", 0.0258, 0.1989, 0.5837], ["C", "2i", 0.0432, 0.2843, 0.4647], ["C", "2i", 0.1091, 0.7107, 0.5894], ["C", "2i", 0.1271, 0.6367, 0.0606], ["C", "2i", 0.1378, 0.8802, 0.3508], ["C", "2i", 0.1519, 0.9686, 0.2235], ["C", "2i", 0.2196, 0.3645, 0.3934], ["C", "2i", 0.2134, 0.4769, 0.0372], ["C", "2i", 0.2587, 0.7687, 0.8652], ["C", "2i", 0.2718, 0.7891, 0.528], ["C", "2i", 0.2885, 0.8748, 0.4078], ["C", "2i", 0.3247, 0.4622, 0.9211], ["C", "2i", 0.3494, 0.6133, 0.8356], ["C", "2i", 0.4134, 0.2899, 0.8859], ["O", "2i", 0.0126, 0.9687, 0.1761], ["O", "2i", 0.3039, 0.1404, 0.9353], ["O", "2i", 0.3028, 0.0385, 0.1674], ["O", "2i", 0.4489, 0.9491, 0.3503]], "relaxed_in": "r²SCAN+rVV10", "starting_structure": "a measured one from the Crystallography Open Database"}, "values": {"band_gap_eV": 2.87, "gap_type": "direct", "valence_top_at": "zone-boundary point k = (0, 0.5, 0)", "conduction_bottom_at": "zone-boundary point k = (0, 0.5, 0)", "least_direct_gap_eV": 2.87, "sizes_of_the_largest_moments_within_atomic_spheres_μB": {"Cu": 0.74}}, "ground_state": {"method": "r²SCAN+rVV10", "program": "dft", "energy_above_hull_meV_per_atom": 183, "band_gap_eV": 1.37, "magnetic_order": "ferromagnetic", "kind_of_order_is_decided_in_this_method": false}, "notes_on_the_results": {"notes": ["Both edges belong to the minority spin.", "The conduction bands are as low at Γ, to within 0.01 eV.", "The remaining notes are on the crystal's structure and ground state.", "The magnetic order is undecided, since the lowest states are too close to rank with confidence. The spins lie 7.5 Å or more apart and hardly couple, so they would be paramagnetic at all but the lowest temperatures."]}, "run_times": {"this_property": ["HSE06 single point with band energies (67 atoms, 12 k-points, bands at 6 k-points, spin-polarised): 67 s on 32 vCPUs (AMD EPYC)."]}}